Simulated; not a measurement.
{"formula": "Sr3TeO6", "space_group": "P-1", "property": "band gap", "method": {"name": "HSE06, without phonons or spin–orbit coupling, but for the values that name the coupling", "program": "dft", "known_error": "In our tests on crystals other than halides to which it gave 4 to 6 eV, HSE06 missed 14 measured band gaps by 0.4 eV on average, nearly always too narrow, and 28 edges of absorption by as much, either way."}, "notes": ["The change that spin–orbit coupling makes to the gap is from HSE06 made self-consistent with it."], "values": {"band_gap_eV": 5.12, "gap_type": "direct", "valence_top_at": "Γ", "conduction_bottom_at": "Γ", "least_direct_gap_eV": 5.12, "band_gap_with_spin_orbit_eV": 5.13, "least_direct_gap_with_spin_orbit_eV": 5.13}, "structure": {"cell": {"a": 11.736, "b": 11.768, "c": 11.78, "alpha": 119.79, "beta": 119.68, "gamma": 90.3}, "sites": [["Sr", "2i", 0.0797, 0.3708, 0.2419], ["Sr", "2i", 0.1146, 0.3697, 0.7267], ["Sr", "2i", 0.1293, 0.9242, 0.2856], ["Sr", "2i", 0.138, 0.8669, 0.7239], ["Sr", "2i", 0.2144, 0.2685, 0.9973], ["Sr", "2i", 0.2746, 0.7337, 0.4662], ["Sr", "2i", 0.2763, 0.7787, 0.0563], ["Sr", "2i", 0.2774, 0.2802, 0.4982], ["Sr", "2i", 0.352, 0.1179, 0.7404], ["Sr", "2i", 0.3616, 0.1278, 0.2047], ["Sr", "2i", 0.3759, 0.6495, 0.7668], ["Sr", "2i", 0.3835, 0.609, 0.2235], ["Te", "1a", 0, 0, 0], ["Te", "1b", 0, 0, 0.5], ["Te", "1c", 0, 0.5, 0], ["Te", "1d", 0.5, 0, 0], ["Te", "1e", 0.5, 0.5, 0], ["Te", "1f", 0.5, 0, 0.5], ["Te", "1g", 0, 0.5, 0.5], ["Te", "1h", 0.5, 0.5, 0.5], ["O", "2i", 0.0075, 0.6795, 0.1504], ["O", "2i", 0.0816, 0.3575, 0.4569], ["O", "2i", 0.0904, 0.8693, 0.0233], ["O", "2i", 0.1026, 0.0408, 0.9301], ["O", "2i", 0.1103, 0.6082, 0.4826], ["O", "2i", 0.1125, 0.1304, 0.5087], ["O", "2i", 0.1138, 0.5762, 0.9628], ["O", "2i", 0.1153, 0.1014, 0.725], ["O", "2i", 0.1259, 0.8912, 0.4971], ["O", "2i", 0.1391, 0.6008, 0.7291], ["O", "2i", 0.1482, 0.1467, 0.2162], ["O", "2i", 0.1655, 0.5056, 0.1722], ["O", "2i", 0.3276, 0.4888, 0.4823], ["O", "2i", 0.3353, 0.8318, 0.3369], ["O", "2i", 0.3392, 0.3964, 0.958], ["O", "2i", 0.3561, 0.8995, 0.9817], ["O", "2i", 0.3789, 0.108, 0.5235], ["O", "2i", 0.3931, 0.8769, 0.7666], ["O", "2i", 0.3951, 0.4424, 0.7816], ["O", "2i", 0.3998, 0.129, 0.9891], ["O", "2i", 0.4078, 0.3796, 0.2699], ["O", "2i", 0.443, 0.6615, 0.0608], ["O", "2i", 0.4803, 0.0087, 0.332], ["O", "2i", 0.4982, 0.6653, 0.4975]], "relaxed_in": "r²SCAN", "starting_structure": "a measured one from the Crystallography Open Database"}, "ground_state": {"method": "r²SCAN", "program": "dft", "energy_above_hull_meV_per_atom": 0, "band_gap_eV": 4.07, "band_gap_with_spin_orbit_eV": 4.07, "magnetic_order": "none"}, "run_times": {"this_property": ["HSE06 single point with band energies (80 atoms, 4 k-points, bands at 7 k-points): 91 s on 32 vCPUs (AMD EPYC).", "HSE06 single point (80 atoms, 4 k-points): 46 s on 32 vCPUs (AMD EPYC).", "HSE06+SOC single point (80 atoms, 4 k-points): 4.6 min on 32 vCPUs (AMD EPYC).", "Together these used 3.7 vCPU-hours."]}}